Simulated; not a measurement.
{"formula": "C26H39Cl2N2O4Y", "space_group": "C2", "property": "refractive index and optical absorption", "method": {"name": "r²SCAN+rVV10 by independent particles, moved to HSE06's gap, without excitons, local fields, phonons or spin–orbit coupling", "program": "dft", "known_error": "In our tests on three crystals of molecules or rare-gas atoms the refractive index was 6 to 9% too high, partly because their relaxed cells are denser than the measured ones."}, "notes": ["Local fields, which are strong in a molecule or a molecular ion, would lower the index most along its bonds, and can halve the birefringence, though they hardly changed a carbonate's.", "The onsets rest on HSE06's gap, which is too narrow in such crystals, and leave out excitons, which lower a real edge and so take back much of that error, or reverse it. In our two tests, that gap lay 0.3 and 0.4 eV above the measured edge of absorption.", "The remaining notes are on the crystal's structure and ground state.", "In a crystal of molecules, the gap in r²SCAN+rVV10 was typically 35 to 45% narrower than by G₀W₀ in our tests."], "values": {"refractive_index_at_long_wavelengths": 1.68, "electronic_permittivity": 2.82, "refractive_index_at_589_nm": 1.71, "refractive_index_at_589_nm_by_polarisation": {"at 32° from a": 1.61, "at 27° from c": 1.74, "along b": 1.77}, "birefringence_at_long_wavelengths": 0.136, "birefringence_at_589_nm": 0.158, "abbe_number": 30, "onset_of_direct_absorption_at_1_per_μm_eV": 4.45, "onset_above_band_gap_eV": 0.41, "onset_of_direct_absorption_at_10_per_μm_eV": 4.51, "direct_absorption_at_589_nm_per_μm": 0, "efficiency_of_an_ideal_solar_cell_0.5_μm_thick_by_direct_absorption_percent": 0.0}, "structure": {"cell": {"a": 10.975, "b": 14.415, "c": 8.368, "beta": 94.7}, "sites": [["N", "4c", 0.1003, -0.0022, 0.7699], ["H", "2a", 0, 0.6294, 0], ["H", "4c", 0.0168, 0.1875, 0.365], ["H", "4c", 0.033, 0.5208, 0.181], ["H", "4c", 0.0685, 0.2826, 0.2561], ["H", "4c", 0.0586, 0.6521, 0.3795], ["H", "4c", 0.069, 0.3765, 0.6197], ["H", "4c", 0.0956, 0.7141, 0.786], ["H", "4c", 0.0943, 0.3261, 0.9887], ["H", "4c", 0.1039, 0.9493, 0.4286], ["H", "4c", 0.1131, 0.4366, 0.2995], ["H", "4c", 0.119, 0.0897, 0.5764], ["H", "4c", 0.1204, 0.5706, 0.5211], ["H", "4c", 0.1468, 0.2809, 0.5444], ["H", "4c", 0.1629, 0.467, 0.1097], ["H", "4c", 0.2016, 0.6725, 0.4869], ["H", "4c", 0.2122, 0.2409, 0.0206], ["H", "4c", 0.2377, 0.3889, 0.8153], ["H", "4c", 0.2232, 0.6207, 0.2022], ["H", "4c", 0.2093, 0.7777, 0.2339], ["H", "4c", 0.2376, 0.4369, 0.5174], ["Y", "2a", 0, 0.067, 0], ["C", "2a", 0, 0.7044, 0], ["C", "2a", 0, 0.8999, 0], ["C", "4c", 0.013, 0.2445, 0.7142], ["C", "4c", 0.0509, 0.8492, 0.88], ["C", "4c", 0.0526, 0.7522, 0.8782], ["C", "4c", 0.1006, 0.9081, 0.7598], ["C", "4c", 0.1094, 0.3091, 0.6511], ["C", "4c", 0.1244, 0.4941, 0.2166], ["C", "4c", 0.1431, 0.6192, 0.4278], ["C", "4c", 0.1501, 0.2748, 0.9309], ["C", "4c", 0.1691, 0.0331, 0.6391], ["C", "4c", 0.1741, 0.9485, 0.5287], ["C", "4c", 0.2097, 0.3173, 0.791], ["C", "4c", 0.2053, 0.5702, 0.2953], ["O", "4c", 0.0701, 0.2039, 0.8587], ["O", "4c", 0.1487, 0.8706, 0.6326], ["Cl", "4c", 0.2065, 0.0778, 0.1786]], "relaxed_in": "r²SCAN+rVV10", "starting_structure": "a measured one from the Crystallography Open Database"}, "ground_state": {"method": "r²SCAN+rVV10", "program": "dft", "energy_above_hull_meV_per_atom": 178, "magnetic_order": "none"}, "notes_on_the_results": {"notes": ["Every transition is moved up by 1.02 eV, which makes the least direct gap 4.05 eV, as in HSE06. That is also its band gap.", "The transition across r²SCAN+rVV10's least direct gap, at Γ, is forbidden or nearly so: its Kane energy 2|p|²/m is under 0.01 eV. The first transition at that point whose mean Kane energy is 1 eV or more lies 0.78 eV higher.", "Direct absorption that is under 1 per μm, but can still matter in a thick piece, begins at the least direct gap of 4.05 eV.", "The polarisations' onsets lie close together: their spread, from where one reaches 1 per μm to where all do, is 0.06 eV.", "Up to 11 eV, the mean ε₂, smoothed by 0.1 eV, has 5 peaks, of which the lowest in energy and the most prominent are 2.5 at 4.7 eV, 1.5 at 5.8 eV, 1.5 at 6.7 eV and 1.1 at 7.6 eV.", "The remaining notes are on the crystal's structure and ground state.", "Its volume ends 5% smaller than in the measured structure from which it began. The calculation leaves out thermal and zero-point expansion."]}, "run_times": {"this_property": ["HSE06 single point with band energies (74 atoms, 8 k-points, bands at 4 k-points): 37 s on 16 vCPUs (AMD EPYC).", "r²SCAN+rVV10 single point with independent-particle optics (74 atoms, 24 k-points, 274 bands, k·p interpolation between the k-points): 2.1 min on 16 vCPUs (Intel Xeon).", "r²SCAN+rVV10 single point with independent-particle optics (74 atoms, 24 k-points, 1 k-point for the optics, 106 empty bands): 50 s on 16 vCPUs (Intel Xeon).", "Together these used 57 vCPU-minutes."]}}